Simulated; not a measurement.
{"formula": "RbCr5Se8", "space_group": "C2/m", "property": "Bader charges", "method": {"name": "r²SCAN, with Bader's analysis of the density", "program": "our DFT code", "known_error": "In our tests on over 100 crystals, our DFT code's and VASP's mean charges of an element differed by 0.01 e in the median, and by about 0.3 e at most, in perchlorates, where our DFT code's match a calculation with all the electrons."}, "notes": ["Sites are numbered by element in the order of the structure's list, and are given only where an element's atoms differ by 0.05 e or more.", "A Bader charge is not an oxidation state: in a salt it's usually smaller, and in an alloy it also counts how the atoms share the space.", "Our own script averages the atoms' charges, and gives any maximum of the density on a bond between two like atoms of a non-metal or metalloid to those atoms.", "The remaining notes are on the crystal's structure and ground state.", "r²SCAN can choose the wrong magnetic order, or give one to a crystal that really has none."], "caution": "The crystal's structure or ground state is in some doubt; see the notes after the results.", "values": {"mean_charges_e": {"Rb": 0.83, "Cr": 1.26, "Se": -0.89}, "charges_of_unlike_sites_e": {"Se1": -0.89, "Se2": -0.96, "Se3": -0.83, "Se4": -0.88}, "mean_basin_volumes_Å3": {"Rb": 28.0, "Cr": 10.7, "Se": 28.4}}, "structure": {"cell": {"a": 18.975, "b": 3.683, "c": 9.157, "beta": 105.06}, "sites": [["Rb", "2a", 0, 0, 0], ["Cr", "2d", 0, 0.5, 0.5], ["Cr", "4i", 0.1586, 0, 0.4777], ["Cr", "4i", 0.2046, 0, 0.8343], ["Se", "4i", 0.0758, 0, 0.6517], ["Se", "4i", 0.2614, 0, 0.3431], ["Se", "4i", 0.3291, 0, 0.0115], ["Se", "4i", 0.4143, 0, 0.6719]], "relaxed_in": "r²SCAN", "starting_structure": "a calculated one from the Materials Project"}, "ground_state": {"method": "r²SCAN", "program": "our DFT code", "energy_above_hull_meV_per_atom": 0, "magnetic_order": "ferromagnetic"}, "notes_on_the_results": {"notes": ["The remaining notes are on the crystal's structure and ground state.", "The gap depends on the magnetic order: on the k-points of the final runs in r²SCAN, an order with opposed spins at +2.3 meV per Cr has a gap about 0.4 eV wider than the given order's.", "Without a U, the gap in r²SCAN of a compound with moments on an open d shell can be several times too narrow."]}, "run_times": {"this_property": ["Our DFT code, r²SCAN single point with Bader charges (14 atoms, 150 k-points, spin-polarised): 83 s on 16 vCPUs (Intel Xeon)."]}}